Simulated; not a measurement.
{"formula": "ScTaO4", "space_group": "P2_1/c", "property": "Seebeck coefficient against doping and temperature", "of": {"carriers": "electrons"}, "method": {"name": "Boltzmann equation at a constant relaxation time, on r²SCAN's bands with spin–orbit coupling", "program": "The DFT code and BoltzTraP2 26.3.1", "known_error": "In our only tests with gaps over 1 eV in r²SCAN, on three oxides and TiCoSb, whose gaps reach 2.2 eV, it fell short of all 14 measured coefficients, typically by a third."}, "notes": ["BoltzTraP2 interpolated the bands from 368 k-points that symmetry leaves distinct, and misses further points near the edges by about 1 meV.", "Each mass is that of one parabolic band with as many electrons and the same conductivity or Seebeck coefficient.", "While one sign of carrier conducts, the coefficient depends on how the relaxation time changes with energy, and not on its length. The second set of values has scattering in proportion to the density of states, which in doped crystals missed measurements by more, nearly always falling short, and sometimes had the wrong sign.", "The highest power factor is sought among the dopings of 10¹⁷ to 10²¹ per cm³ that give the coefficient the carriers' own sign, and leave the Fermi level within 0.5 eV of the gap.", "Doping only moves the Fermi level in the static crystal's bands, which is crude at 10²¹ per cm³. Phonon drag and polarons are left out, and whether the crystal can be so doped or so heated isn't calculated.", "The remaining notes are on the crystal's structure and ground state.", "In a wide-gap oxide of Ti, V, Nb, Ta, Mo or W, the gap in r²SCAN is typically 0 to 15% below the measured edge of absorption, by our tests."], "caution": "Some of these results are doubtful; see the notes after them.", "values": {"net_doping_per_cm3": [1e+18, 1e+19, 1e+20, 1e+21], "seebeck_coefficient_microvolt_per_K": {"300 K": [-515, -320, -150, -33], "600 K": [-616, -418, -228, -65], "900 K": [-665, -467, -272, -95]}, "seebeck_coefficient_with_scattering_by_density_of_states_microvolt_per_K": {"300 K": [-443, -250, -91, -27], "600 K": [-554, -358, -177, -50], "900 K": [-616, -418, -229, -66]}, "seebeck_coefficient_by_axis_microvolt_per_K": {"best conducting": {"300 K": [-518, -323, -153, -33], "600 K": [-619, -421, -230, -65], "900 K": [-666, -468, -273, -92]}, "second": {"300 K": [-515, -320, -150, -34], "600 K": [-617, -419, -229, -67], "900 K": [-667, -469, -274, -99]}, "third": {"300 K": [-468, -272, -89, 14], "600 K": [-538, -340, -145, -43], "900 K": [-599, -402, -212, -203]}}, "conductivity_over_relaxation_time_1e18_per_ohm_m_s": {"300 K": [0.038, 0.38, 3.6, 30], "600 K": [0.035, 0.35, 3.4, 30], "900 K": [0.033, 0.33, 3.2, 28]}, "conductivity_over_relaxation_time_by_axis_1e18_per_ohm_m_s": {"best conducting": {"300 K": [0.075, 0.75, 7.3, 64], "600 K": [0.071, 0.71, 7.0, 62], "900 K": [0.067, 0.67, 6.6, 59]}, "second": {"300 K": [0.033, 0.33, 3.2, 27], "600 K": [0.031, 0.31, 3.0, 26], "900 K": [0.029, 0.29, 2.9, 26]}, "third": {"300 K": [0.0052, 0.05, 0.36, 0.47], "600 K": [0.0029, 0.028, 0.23, 0.53], "900 K": [0.0019, 0.019, 0.16, 0.78]}}, "fermi_level_above_the_conduction_band_bottom_eV": {"300 K": [-0.09, -0.02, 0.06, 0.26], "600 K": [-0.23, -0.12, 0.02, 0.26], "900 K": [-0.41, -0.23, -0.04, 0.25]}, "conductivity_mass_in_electron_masses": {"300 K": [0.75, 0.75, 0.78, 0.93], "600 K": [0.81, 0.81, 0.83, 0.95], "900 K": [0.86, 0.86, 0.88, 0.99]}, "seebeck_mass_in_electron_masses": {"300 K": [1.2, 1.2, 1.3, 1.1], "600 K": [1.3, 1.3, 1.3, 1.1], "900 K": [1.3, 1.3, 1.3, 1.1]}, "highest_power_factor_over_relaxation_time_1e10_W_per_m_K2_s": {"300 K": 8.6, "600 K": 21, "900 K": 32}, "doping_at_that_power_factor_per_cm3": {"300 K": 2e+20, "600 K": 3e+20, "900 K": 4e+20}, "seebeck_coefficient_at_that_power_factor_microvolt_per_K": {"300 K": -113, "600 K": -152, "900 K": -164}, "gap_of_these_bands_eV": 3.14}, "structure": {"cell": {"a": 5.706, "b": 4.775, "c": 5.677, "beta": 112.93}, "sites": [["Sc", "2a", 0, 0, 0], ["Ta", "2d", 0.5, 0, 0.5], ["O", "4e", 0.1681, 0.1828, 0.3642], ["O", "4e", 0.3626, 0.707, 0.6682]], "relaxed_in": "r²SCAN", "starting_structure": "a calculated one from the Alexandria database"}, "ground_state": {"method": "r²SCAN", "program": "dft", "energy_above_hull_meV_per_atom": 27, "magnetic_order": "none"}, "notes_on_the_results": {"notes": ["The bands have a gap of 3.14 eV, against a gap of 3.16 eV without spin–orbit coupling.", "Within 0.3 eV of their bottom, the conduction bands have minima at Γ (one valley).", "The values without an axis are for grains of all orientations side by side. In so low a symmetry the axes are the conductivity's principal ones, which are found anew at each doping and temperature. It can conduct under 5% as well along the third as it does at best, so the coefficient there is of little use.", "The remaining notes are on the crystal's structure and ground state.", "The crystal lies 27 meV per atom above another structure of this formula, one from the Materials Project in space group P2/c."]}, "run_times": {"this_property": ["r²SCAN+SOC single point with band energies, 3 runs (12 atoms, 64 k-points): from 13 s (bands at 86 k-points) to 26 s (bands at 188 k-points) on 16 vCPUs (AMD EPYC), summing to 63 s.", "BoltzTraP2, band interpolation and Boltzmann transport (12 atoms, 10 bands, 368 irreducible k-points): 10 s on 4 vCPUs (AMD EPYC).", "BoltzTraP2, band interpolation and search for valleys (12 atoms, 10 bands, 368 irreducible k-points): 5 s on 4 vCPUs (AMD EPYC).", "Together these used 18 vCPU-minutes."]}}